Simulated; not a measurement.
{"material": "amorphous SiO₂/largely crystalline HfO₂ with an oxide layer of 75% Sc and 25% Ag", "family": "dipole layers between amorphous silica and largely crystalline hafnia", "design": {"dopant": "Sc", "codopant": "Ag", "share": 25}, "added_cations_1e14_per_cm2": {"Ag": 1.81, "Sc": 5.44}, "method": "Learned potentials made this structure. NEP89 quenched the two films, and PET-MAD relaxed them, and then, with every mass set to 25 u, melted the middle of the stack at 5000 K, held it at 3200 K for 4.5 ps, cooled it to 1400 K in 9 ps and then to 100 K, and relaxed it. r²SCAN at 500 eV (PAW, Γ point, dipole correction) then relaxed it for up to 12 steps, towards 0.12 eV/Å. Atoms tagged 0 stayed where the potentials put them, and those tagged 2 moved as one body. The undoped stacks' and crystalline oxides' values were calculated beforehand in the DFT code, with the same PAW files. A threshold shift is the vacuum step of a blank, which is the same stack with a layer of HfO₂, less this stack's.", "check_against_measurements": "This method missed its check: for six elements, differences between mean shifts were 0.32 V off, where 0.25 was allowed and predicting no change gives 0.44. That supports a large change's direction, and not its size. The other quantities are unchecked. No measured shift was compared for Ag. Measured with Sc alone, in other stacks: −0.05 V for a whole film of its oxide, with fixed charge taken out (Adachi et al., ECS Transactions 11(4), 157, 2007).", "limits": "There is no silicon channel, gate metal or fixed charge, and the layer was put at the interface by hand. The potentials have no explicit long-range electrostatics. PET-MAD's energies favour large dipoles more than r²SCAN's do, so it probably exaggerates differences between layers. The slab's free faces can set its gap. The melt's height is fixed by an assumed volume for each oxide, which the added thickness mostly repeats.", "note": "This is one small glass. Its step scatters from glass to glass by 0.6 to 1.2 V, depending on the layer, so only the mean of many is a prediction. A state's shares are as the DFT code divides it among the atoms, and another division would give other shares.", "zero_of_the_shifts": "The blank only adds HfO₂ to HfO₂, which should shift nothing, yet its vacuum step lies 0.26 ± 0.05 V from that of the stack with no layer, for an unknown cause. So the zero of these shifts is unsure by about that much, and those from the blank were mostly more negative than the measured ones.", "threshold_shift_of_all_cells_V": {"mean": -0.388, "standard_error": 0.074, "cells": 125, "mean_from_the_stack_with_no_layer": -0.122}, "r2SCAN": {"vacuum_step_hafnia_less_silica_eV": -2.562, "slab_gap_eV": 2.448, "highest_filled_state_shares": {"O": 0.34, "Si": 0.02, "Hf": 0.01, "Sc": 0.01, "Ag": 0.62}, "lowest_empty_state_shares": {"O": 0.39, "Si": 0.0, "Hf": 0.61, "Sc": 0.0, "Ag": 0.0}, "threshold_shift_V": 0.74, "largest_force_left_eV_per_angstrom": 0.119, "dopants": {"Ag": {"effective_coordination_number": 3.45, "oxygen_bond_angstrom": 2.361, "share_of_its_oxygens_on_Si": 0.86, "share_of_its_oxygens_on_Hf": 0.14}, "Sc": {"effective_coordination_number": 4.38, "oxygen_bond_angstrom": 2.07, "share_of_its_oxygens_on_Si": 0.46, "share_of_its_oxygens_on_Hf": 0.58}}, "Si_O_Si_bridges": 41, "oxygens_on_one_Si": 14, "O_O_bonds": 0}, "structure_from_the_learned_potentials": {"cell_angstrom": [10.5, 10.5, 29.0], "elements": "O O Si O O O O O O Si Si Si Si O O Si O Si O O O Si Si O O Si O O Si O O O O Si O Si Si O O Si O O O O O O O O Si O O O Si O O O O Si Si Si Si O Si Si O O O O O Si O O Hf O O Hf O Hf Hf O O O Hf Hf O O Hf O Hf O Hf O O O Hf O Hf O O O O O Hf O O O O O O O O O O O O O O O O Hf O O Hf Hf O O O Hf O O Hf Hf O O O Hf O O Hf Hf O Hf Hf Hf Sc Ag O Sc O O O O O Sc Ag O O Sc O Sc Sc O", "tags": "110010010100100011101110111010101001111001101001011001010110000100111010212121212121211122222212111112212222111211112111111211222211222212212122111111111111111111", "positions_angstrom": [[1.521, 4.63, 11.827], [4.241, 8.576, 10.09], [0.344, 5.976, 6.389], [9.718, 9.804, 5.578], [2.433, 6.777, 10.73], [4.152, 6.838, 8.076], [7.251, 0.693, 5.462], [10.038, 3.19, 12.75], [0.529, 8.757, 7.696], [5.921, 8.678, 15.213], [0.458, 9.596, 9.068], [3.5, 6.407, 6.649], [7.695, 5.966, 10.777], [6.832, 5.11, 6.939], [0.654, 3.058, 8.121], [5.507, 4.121, 6.808], [7.102, 10.081, 9.957], [1.38, 8.98, 13.372], [7.714, 5.774, 9.184], [6.113, 8.684, 8.082], [2.975, 2.105, 8.978], [4.68, 1.086, 14.757], [8.758, 4.187, 12.624], [4.323, 5.068, 6.192], [0.195, 4.344, 16.057], [2.776, 8.336, 10.82], [5.051, 1.941, 13.474], [5.189, 3.599, 8.316], [1.35, 2.023, 9.154], [5.562, 2.706, 5.936], [8.979, 5.094, 11.297], [8.28, 10.356, 7.665], [1.085, 0.092, 13.365], [6.818, 10.139, 8.348], [4.544, 0.043, 5.546], [4.139, 3.182, 9.493], [2.863, 5.316, 11.242], [6.965, 8.697, 16.485], [9.6, 9.266, 9.879], [5.759, 1.071, 6.099], [3.595, 9.379, 7.696], [7.918, 7.581, 11.04], [9.75, 3.254, 18.927], [9.48, 6.137, 7.319], [3.307, 4.514, 9.91], [8.721, 3.647, 7.669], [3.735, 7.748, 5.687], [1.695, 9.204, 10.014], [0.486, 8.895, 6.062], [1.018, 2.293, 10.724], [7.518, 3.161, 12.724], [1.92, 6.02, 6.867], [4.563, 8.34, 8.5], [8.008, 3.516, 16.262], [1.916, 9.595, 5.617], [6.432, 5.401, 11.548], [0.292, 7.362, 5.493], [8.26, 9.161, 10.759], [1.6, 1.278, 14.338], [8.717, 0.44, 6.194], [3.476, 9.358, 6.068], [0.119, 4.393, 5.91], [10.071, 3.192, 6.904], [1.023, 3.139, 12.116], [9.642, 1.796, 6.192], [0.574, 0.648, 8.692], [5.445, 10.149, 14.707], [4.952, 2.689, 10.788], [4.007, 5.304, 12.392], [8.234, 5.179, 7.806], [4.573, 7.879, 15.71], [5.866, 0.78, 7.695], [6.691, 5.927, 22.011], [1.457, 4.78, 18.431], [4.942, 7.04, 21.72], [2.102, 4.984, 16.34], [6.69, 4.554, 23.484], [1.493, 10.274, 19.119], [1.443, 3.263, 23.112], [1.856, 8.664, 14.881], [3.193, 4.554, 23.482], [8.463, 8.529, 18.517], [8.442, 8.513, 23.107], [4.688, 9.61, 19.414], [1.444, 9.768, 21.525], [3.057, 0.889, 15.035], [8.721, 4.903, 19.362], [10.246, 6.075, 19.904], [3.191, 5.927, 22.009], [3.191, 9.804, 23.483], [10.192, 0.68, 22.007], [10.192, 4.556, 23.484], [3.192, 2.113, 23.538], [6.692, 7.363, 23.536], [4.927, 4.649, 19.318], [1.443, 4.518, 21.528], [5.968, 3.729, 16.347], [2.903, 5.782, 14.832], [5.547, 2.953, 18.392], [6.52, 7.743, 14.036], [5.634, 4.631, 14.63], [8.44, 4.518, 21.529], [8.442, 3.263, 23.111], [10.236, 0.416, 19.928], [10.192, 2.115, 23.536], [3.191, 7.362, 23.534], [4.942, 1.792, 21.721], [10.192, 7.366, 23.535], [0.08, 8.153, 12.952], [1.918, 2.513, 13.32], [8.248, 9.753, 12.234], [8.44, 9.768, 21.523], [1.583, 1.728, 18.257], [3.794, 10.309, 17.65], [6.479, 0.237, 19.755], [5.542, 5.412, 17.492], [8.441, 7.042, 21.72], [8.342, 5.804, 17.661], [6.769, 5.473, 19.869], [3.778, 1.941, 17.888], [5.448, 7.916, 19.022], [3.25, 0.61, 19.937], [9.278, 9.133, 16.566], [6.691, 0.677, 22.011], [3.323, 5.904, 19.91], [8.893, 9.843, 14.819], [10.191, 9.806, 23.477], [1.443, 8.513, 23.108], [4.941, 9.765, 21.526], [1.443, 1.794, 21.721], [1.694, 6.726, 19.182], [1.343, 3.258, 19.587], [4.943, 4.516, 21.526], [6.693, 2.113, 23.537], [6.692, 9.804, 23.482], [4.942, 8.511, 23.11], [2.62, 8.554, 19.357], [8.442, 1.794, 21.72], [3.191, 0.677, 22.012], [9.061, 5.355, 15.746], [1.441, 7.043, 21.719], [8.374, 10.279, 19.305], [10.191, 5.928, 22.012], [4.943, 3.262, 23.109], [6.765, 7.181, 17.862], [5.897, 0.701, 11.698], [0.505, 1.624, 15.487], [4.631, 6.275, 14.101], [8.698, 5.284, 13.837], [3.338, 3.231, 19.531], [3.408, 3.554, 16.754], [0.708, 9.37, 17.51], [8.85, 0.592, 17.526], [2.801, 8.634, 16.485], [8.309, 1.182, 13.541], [2.116, 6.853, 17.253], [2.716, 8.755, 12.388], [9.769, 2.308, 16.827], [9.352, 7.337, 15.639], [8.705, 8.252, 13.577], [5.588, 3.754, 12.429], [5.196, 1.813, 16.154]]}, "structure_after_r2SCAN": {"cell_angstrom": [10.5, 10.5, 29.0], "elements": "O O Si O O O O O O Si Si Si Si O O Si O Si O O O Si Si O O Si O O Si O O O O Si O Si Si O O Si O O O O O O O O Si O O O Si O O O O Si Si Si Si O Si Si O O O O O Si O O Hf O O Hf O Hf Hf O O O Hf Hf O O Hf O Hf O Hf O O O Hf O Hf O O O O O Hf O O O O O O O O O O O O O O O O Hf O O Hf Hf O O O Hf O O Hf Hf O O O Hf O O Hf Hf O Hf Hf Hf Sc Ag O Sc O O O O O Sc Ag O O Sc O Sc Sc O", "tags": "110010010100100011101110111010101001111001101001011001010110000100111010212121212121211122222212111112212222111211112111111211222211222212212122111111111111111111", "positions_angstrom": [[1.538, 4.658, 11.823], [4.249, 8.576, 10.088], [0.344, 5.976, 6.389], [9.718, 9.804, 5.578], [2.418, 6.784, 10.664], [4.152, 6.838, 8.076], [7.251, 0.693, 5.462], [10.08, 3.216, 12.753], [0.529, 8.757, 7.696], [6.022, 8.758, 15.132], [0.458, 9.596, 9.068], [3.5, 6.407, 6.649], [7.743, 5.992, 10.768], [6.832, 5.11, 6.939], [0.654, 3.058, 8.121], [5.507, 4.121, 6.808], [7.099, 10.082, 9.957], [1.445, 8.989, 13.331], [7.712, 5.8, 9.178], [6.113, 8.684, 8.082], [2.982, 2.078, 8.967], [4.765, 1.154, 14.712], [8.794, 4.199, 12.585], [4.323, 5.068, 6.192], [0.313, 4.431, 15.948], [2.782, 8.334, 10.798], [5.09, 2.022, 13.433], [5.189, 3.599, 8.316], [1.354, 2.02, 9.142], [5.562, 2.706, 5.936], [9.015, 5.077, 11.239], [8.28, 10.356, 7.665], [1.201, 0.109, 13.298], [6.818, 10.139, 8.348], [4.544, 0.043, 5.546], [4.127, 3.174, 9.469], [2.86, 5.328, 11.179], [7.081, 8.759, 16.39], [9.597, 9.263, 9.852], [5.759, 1.071, 6.099], [3.595, 9.379, 7.696], [7.988, 7.599, 11.069], [9.867, 3.37, 18.808], [9.48, 6.137, 7.319], [3.265, 4.495, 9.859], [8.721, 3.647, 7.669], [3.735, 7.748, 5.687], [1.687, 9.228, 10.044], [0.486, 8.895, 6.062], [1.03, 2.31, 10.712], [7.552, 3.174, 12.679], [1.92, 6.02, 6.867], [4.563, 8.34, 8.5], [8.094, 3.623, 16.199], [1.916, 9.595, 5.617], [6.489, 5.476, 11.586], [0.292, 7.362, 5.493], [8.273, 9.184, 10.741], [1.69, 1.292, 14.281], [8.717, 0.44, 6.194], [3.476, 9.358, 6.068], [0.119, 4.393, 5.91], [10.071, 3.192, 6.904], [1.055, 3.16, 12.095], [9.642, 1.796, 6.192], [0.574, 0.648, 8.692], [5.569, 10.243, 14.657], [4.959, 2.725, 10.769], [4.042, 5.336, 12.288], [8.234, 5.179, 7.806], [4.664, 7.977, 15.607], [5.866, 0.78, 7.695], [6.812, 6.047, 21.909], [1.57, 4.907, 18.324], [5.063, 7.16, 21.618], [2.222, 5.108, 16.227], [6.81, 4.674, 23.381], [1.609, 10.398, 19.023], [1.564, 3.383, 23.009], [1.853, 8.693, 14.863], [3.314, 4.674, 23.38], [8.571, 8.633, 18.442], [8.563, 8.633, 23.005], [4.808, 9.723, 19.312], [1.565, 9.888, 21.422], [3.148, 0.908, 14.993], [8.842, 5.011, 19.256], [10.36, 6.186, 19.805], [3.311, 6.047, 21.906], [3.312, 9.924, 23.381], [10.313, 0.8, 21.905], [10.312, 4.676, 23.382], [3.313, 2.233, 23.436], [6.813, 7.483, 23.434], [5.04, 4.775, 19.212], [1.564, 4.638, 21.425], [6.043, 3.842, 16.243], [3.016, 5.901, 14.723], [5.656, 3.076, 18.315], [6.607, 7.826, 13.95], [5.697, 4.739, 14.54], [8.561, 4.638, 21.426], [8.563, 3.383, 23.009], [10.351, 0.531, 19.832], [10.313, 2.235, 23.433], [3.312, 7.482, 23.432], [5.063, 1.912, 21.618], [10.313, 7.486, 23.433], [0.15, 8.178, 12.876], [1.984, 2.536, 13.276], [8.301, 9.81, 12.2], [8.561, 9.888, 21.421], [1.714, 1.845, 18.178], [3.917, 10.423, 17.566], [6.602, 0.349, 19.662], [5.665, 5.526, 17.396], [8.562, 7.162, 21.617], [8.461, 5.896, 17.567], [6.886, 5.607, 19.772], [3.892, 2.061, 17.808], [5.542, 8.018, 18.93], [3.38, 0.733, 19.844], [9.405, 9.204, 16.462], [6.812, 0.797, 21.908], [3.438, 6.031, 19.81], [9.004, 9.909, 14.733], [10.312, 9.926, 23.375], [1.564, 8.633, 23.005], [5.062, 9.885, 21.424], [1.564, 1.914, 21.618], [1.82, 6.855, 19.062], [1.46, 3.391, 19.483], [5.064, 4.636, 21.423], [6.813, 2.233, 23.434], [6.813, 9.924, 23.38], [5.063, 8.631, 23.007], [2.746, 8.678, 19.27], [8.562, 1.914, 21.617], [3.312, 0.797, 21.909], [9.17, 5.421, 15.656], [1.562, 7.163, 21.616], [8.492, 10.39, 19.191], [10.312, 6.048, 21.909], [5.064, 3.382, 23.007], [6.882, 7.282, 17.792], [5.99, 0.774, 11.675], [0.606, 1.632, 15.44], [4.723, 6.383, 13.933], [8.737, 5.323, 13.773], [3.442, 3.364, 19.447], [3.552, 3.704, 16.676], [0.81, 9.436, 17.469], [8.959, 0.68, 17.418], [2.929, 8.765, 16.392], [8.343, 1.246, 13.569], [2.291, 6.965, 17.158], [2.792, 8.705, 12.384], [9.857, 2.404, 16.729], [9.452, 7.407, 15.56], [8.778, 8.293, 13.493], [5.614, 3.8, 12.376], [5.285, 1.911, 16.089]]}, "run_times": ["melt and quench of 2 cells with the learned potential PET-MAD, 64 runs (162 atoms): 1,986 to 4,595 s each on 4 vCPUs (AMD EPYC, Intel Xeon).", "r²SCAN relaxation, 125 runs (162 atoms): 136 to 668 s each on 16 vCPUs (AMD EPYC, Intel Xeon).", "HSE06 single point, 4 runs (162 atoms): 524 to 683 s each on 16 vCPUs (AMD EPYC)."]}